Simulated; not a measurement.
{"film": "amorphous Ga₂O₃", "defect": "an oxygen vacancy", "method": "Plane-wave PAW DFT in VASP 6.6.1, with the potentials In_d, Ga_d_GW, Zn, O and H, at 450 eV, in a periodic amorphous cell of about 72 metal atoms, made self-consistent at the one k-point (¼, ¼, ¼). Each run begins with a rough one in PBEsol, which in a charged cell gives a BRMIX warning, as it starts from neutral atoms. Every run is a single point at a structure that r²SCAN relaxed in our DFT code, in a cell that a learned potential had quenched. A defect's structure is a minimum from a search about one site. It needn't be the lowest there, nor its charge the stable one. The cell has one defect for about 100 O, and a uniform background cancels any charge. Its O are matched to the perfect film's by the least movement, which also names any vacant site, and a distance from the defect is from the nearest of that site and its H. r²SCAN and LAK are meta-GGAs, and HSE06 is a screened hybrid. A shift is a core electron's binding energy, as XPS sees it, less its element's mean in the perfect cell. An initial-state shift has no hole, and is that of the depth of r²SCAN's 1s level, for the metals too. A shift with the hole comes from the cost in total energy of taking an electron from one atom's O 1s, In 3d, Ga 2p or Zn 2p shell and out of the cell, while the valence electrons relax, without spin, and the atoms and the other core electrons are held. That cost less the 1s level's depth is set against its mean over eight O, or two atoms of that metal, drawn at random from the perfect cell, and the difference is added to the initial-state shift. A defect's cell is aligned with the perfect one on the levels of the half of the atoms that lie furthest from the defect. The atoms described are any hydroxyl's O, the nearest metal to any H on metal and, where electrons are trapped, the nearby metal or pair of metals whose spheres gain most s electrons in r²SCAN. Beside an H, those must also match the metals that hold the electrons in our DFT code. If that leaves no O or no metal, the most changed one is added, which is that within 4 Å whose 1s level the defect moves most, up or down. In, Ga and Zn count as bonded to O within 2.65, 2.35 and 2.5 Å, and to H within 2.45, 2.2 and 2.25, and H to O within 1.3.", "film's_making": "The film is modelled by 8 cubic, periodic and stoichiometric cells of 180 atoms, with no surface and no hydrogen of their own. A learned potential cooled each from a melt, at 10 K/ps from 1,900 to 700 K, at no pressure. r²SCAN relaxed the cells to zero pressure, though a cube keeps a shear stress of about 1 GPa, and aged them: it put a vacancy (neutral, and +2) or a proton at each O, or a hydride beside each metal atom, relaxed, undid that and relaxed again, and kept any form that was over 0.04 eV lower with no O–O or metal–metal bond. A wider search can still find lower ones. A sputtered or ALD film isn't made so, and its structure may differ.", "known_errors": "An initial-state shift can have the wrong sign beside a defect: in our first 450 or so defects, r²SCAN's hole added 0.4 to 1.0 eV at a hydroxyl, and took 0.3 to 1.0 eV from a metal with trapped electrons, 0.2 ± 0.1 from a hydride's metal and 0.1 ± 0.2 from an O beside a vacancy. Beside a charged defect that was alone, with no free carriers, the shifts would be roughly 0.2 eV higher for each positive charge and lower for each negative one, which can be 100% of them, and that isn't added. The few drawn atoms leave the zero of the shifts with a hole unsure by about 0.04 eV, or 8% of a shift of 0.5 eV. In five defects' cells, a cutoff of 600 eV or four k-points moved r²SCAN's shifts by at most 0.01 eV, or 2% of their mean size. Between gases, such shifts were within about 5% of those of PySCF with all electrons, though each metal had only two or three gases. No larger cell was tried, and no second code has repeated a film.", "lab_check": "Against hydroxyls' measured O 1s shifts in eight crystalline hydroxides and oxyhydroxides, r²SCAN's were 14% (0.16 eV) off on average, mostly too small, which passes our bar of 25%. LAK's and HSE06's were 12% off. In amorphous InGaZnO₄, ZnGa₂O₄ and ZnAl₂O₄, seven separations of O 1s from a metal's line, less the same in that metal's own oxide, were 92% (0.23 eV) off in r²SCAN, which misses that bar, though the sources themselves scatter by 0.1 to 0.3 eV. The shifts of metal–metal bonds in GaSe and InSe had the right sign and were 33% too small, but are too few for a test. No shift at a vacancy or a hydride was checked.", "series": "XPS shifts: oxygen vacancies in amorphous Ga₂O₃", "cell": {"name": "cell 3, site 165", "atoms_with_no_defect": "Ga72 O108", "side_Å": 12.74, "film's_density_g/cm³": 5.26}, "charge": "0", "metals_about_the_vacant_site_in_the_perfect_film": "Ga3", "atoms_within_4_Å_of_the_defect_or_described_below,_by_their_numbers_in_this_cell,_xyz_in_Å": "the vacant site: 0.00 0.00 0.00; Ga 54: -1.17 -0.63 -0.57; Ga 68: -0.28 0.60 1.35; O 167: 1.73 0.81 1.10; Ga 50: 2.15 0.52 -0.61; O 75: -0.74 -0.08 -2.47; O 78: -0.56 -2.67 -0.68; O 177: 1.39 1.97 -1.59; O 147: 2.20 -0.99 -1.60; O 135: -2.14 0.10 1.97; O 77: -1.10 2.40 1.32; O 83: -2.77 0.96 -0.55; O 170: 0.29 0.17 3.10; Ga 30: 0.10 1.53 -2.80; O 140: -0.73 -2.30 2.17; O 136: -2.89 -1.60 -0.31; Ga 2: 2.89 -0.25 2.11; O 93: 2.12 -1.94 2.25; Ga 8: -2.95 1.70 1.49; Ga 31: -1.09 -3.52 0.87; O 91: -1.23 2.73 -2.34; Ga 26: 0.79 -3.50 -1.68; Ga 35: -2.15 -1.34 3.06; Ga 23: 0.55 -1.76 3.55", "atoms": [{"line": "O 1s of atom 147", "is": "the most changed O within 4 Å", "neighbours_(and_how_many_O_each_metal_has)": "Ga at 1.81 Å (4 O), Ga at 1.81 Å (4 O)", "from_the_defect_Å": 2.89, "in_the_perfect_film": "Ga at 1.85 Å (5 O), Ga at 1.94 Å (5 O), Ga at 2.00 Å (5 O)", "moved_from_there_Å": 0.22, "initial-state_shift_in_r²SCAN_eV": -0.69, "of_which_the_change_from_the_perfect_film_eV": -0.65, "shift_with_the_hole_eV": {"r²SCAN": -0.8, "LAK": -0.76, "HSE06": -0.82}}, {"line": "Ga 2p of atom 54", "is": "a metal with a share of the trapped electrons", "neighbours": "O at 1.99, 2.02, 2.13 and 2.26 Å; nearest metal Ga at 2.45 Å", "from_the_defect_Å": 1.45, "in_the_perfect_film": "O at 1.81, 1.91, 1.96, 2.03 and 2.09 Å; nearest metal Ga at 2.94 Å", "moved_from_there_Å": 0.38, "s_electrons_gained_in_r²SCAN": 0.17, "initial-state_shift_in_r²SCAN_eV": -0.14, "of_which_the_change_from_the_perfect_film_eV": -0.14, "shift_with_the_hole_eV": {"r²SCAN": -0.59, "LAK": -0.57, "HSE06": -0.65}}, {"line": "Ga 2p of atom 68", "is": "a metal with a share of the trapped electrons", "neighbours": "O at 1.89, 1.98, 2.03 and 2.04 Å; nearest metal Ga at 2.45 Å", "from_the_defect_Å": 1.5, "in_the_perfect_film": "O at 1.82, 1.82, 1.88, 1.98 and 2.19 Å; nearest metal Ga at 2.90 Å", "moved_from_there_Å": 0.36, "s_electrons_gained_in_r²SCAN": 0.07, "initial-state_shift_in_r²SCAN_eV": -0.51, "of_which_the_change_from_the_perfect_film_eV": -0.04, "shift_with_the_hole_eV": {"r²SCAN": -0.92, "LAK": -0.96, "HSE06": -0.99}}], "other_atoms_within_4_Å": {"columns": "the atom (and its neighbours), its distance from the defect in Å, its initial-state shift in r²SCAN, and the change in that from the perfect film, in eV", "rows": ["O 167 (Ga3) 2.21 -0.24 0.39", "Ga 50 (4 O, was 5 O) 2.30 -0.56 -0.01", "O 75 (Ga3) 2.58 0.13 -0.05", "O 78 (Ga3) 2.81 -0.21 -0.03", "O 177 (Ga3) 2.89 0.01 0.03", "O 135 (Ga3) 2.91 -1.10 -0.51", "O 77 (Ga3) 2.95 -0.20 -0.30", "O 83 (Ga4, was Ga3) 2.99 -0.56 -0.25", "O 170 (Ga3) 3.11 -0.68 -0.31", "Ga 30 (4 O) 3.19 -0.09 0.01", "O 140 (Ga3) 3.24 -0.69 -0.16", "O 136 (Ga3) 3.32 -0.17 -0.24", "Ga 2 (4 O) 3.59 -0.58 -0.25", "O 93 (Ga3) 3.65 -0.10 -0.22", "Ga 8 (6 O, was 5 O) 3.71 -0.57 -0.38", "Ga 31 (4 O) 3.79 -0.11 -0.15", "O 91 (Ga3) 3.80 0.27 0.04", "Ga 26 (5 O) 3.96 -0.09 -0.03", "Ga 35 (5 O, was 4 O) 3.97 -0.67 -0.29", "Ga 23 (6 O) 4.00 -0.71 -0.36"]}, "initial-state_shifts_in_r²SCAN_of_the_cell's_107_O": {"mean_change_from_the_perfect_film_of_the_13_within_4_Å_eV": -0.17, "greatest_eV": {"here": 0.97, "at_the_same_sites_in_the_perfect_film": 0.91}, "number_over_+0.8_eV": {"here": 1, "at_the_same_sites_in_the_perfect_film": 1}}, "mean_seconds_for_one_hole_on_16_vCPUs,_with_the_last_two_starting_from_r²SCAN's_orbitals": {"the start in PBEsol": 237, "r²SCAN": 368, "LAK": 359, "HSE06": 2115}, "run_times": ["r²SCAN ground state, with core levels and field gradients, in VASP, 2 runs (179 to 180 atoms): 475 to 581 s each on 16 vCPUs (Intel Xeon).", "single points with a core hole in r²SCAN, then LAK, then HSE06, in VASP, 3 runs (179 atoms): 2,553 to 3,394 s each on 16 vCPUs (AMD EPYC, Intel Xeon).", "LAK ground state, with core levels and field gradients, in VASP (179 atoms): 739 s on 16 vCPUs (AMD EPYC).", "HSE06 ground state, with core levels and field gradients, in VASP (179 atoms): 2,843 s on 16 vCPUs (AMD EPYC)."]}